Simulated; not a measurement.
{"formula": "NaCaSmBr6", "space_group": "P-31c", "property": "band gap", "method": {"name": "HSE06, without phonons or spin–orbit coupling", "program": "our DFT code"}, "notes": ["Real 4f levels can lie within the gap, and absorb light below it.", "The remaining notes are on the crystal's structure and ground state.", "Sm is calculated as trivalent, with its 4f electrons held in the core, so their moment and levels are left out. Its PAW file is pslibrary's, regenerated with an added f projector that was set by agreement with VASP.", "Sm's empty 4f level may really lie below the conduction band, and narrow the gap."], "values": {"band_gap_eV": 5.13, "gap_type": "indirect", "valence_top_at": "Γ", "conduction_bottom_at": "M", "least_direct_gap_eV": 5.28, "least_direct_gap_at": "M"}, "structure": {"cell": {"a": 7.251, "c": 12.828}, "sites": [["Na", "2b", 0, 0, 0], ["Ca", "2c", "1/3", "2/3", 0.25], ["Sm", "2d", "2/3", "1/3", 0.25], ["Br", "12i", 0.0029, 0.3477, 0.6247]], "relaxed_in": "r²SCAN+rVV10", "starting_structure": "a calculated one from the Alexandria database"}, "ground_state": {"method": "r²SCAN+rVV10", "program": "our DFT code", "energy_above_hull_meV_per_atom": 22, "band_gap_eV": 4.39, "magnetic_order_without_4f_moments": "none"}, "notes_on_the_results": {"on_the_method": {"known_error": "In our tests on ten ionic halides to which it gave 4 to 6 eV, HSE06 was 1.1 to 2.6 eV narrower than the measured band gap."}}, "run_times": {"this_property": ["Our DFT code, HSE06 single point with band energies (18 atoms, 12 k-points, bands at 2 k-points): 1.9 min on 16 vCPUs (Intel Xeon)."]}}